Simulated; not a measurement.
{"material": "Pd₂Si on BeTe(110)", "family": "semiconductors under one contact", "design": {"semiconductor": "BeTe", "face": "(110)", "contact": "Pd2Si"}, "name": "Pd₂Si on BeTe(110)", "semiconductor": "BeTe", "semiconductor_face": "(110)", "contact": "Pd2Si", "contact_structure": "Fe₂P type", "contact_space_group": "P-62m", "spin": "none, so any magnetic order is left out", "terminating_element": null, "segregated_element": null, "method": "Periodic cells of alternating semiconductor and contact, each with two interfaces and its own orientation of the contact, which takes the strain. The learned potential PET-MAD chose each cell's endings and arrangement. Our DFT code then relaxed all but the semiconductor's middle in r²SCAN (PAW, 480 eV). A barrier joins r²SCAN's Fermi level to the bulk's HSE06 band edges through the electrostatic potential in that middle, with spin–orbit coupling in the valence edge. It and the interface energy are means of the cell's two interfaces. The interface energy is against the bulk semiconductor and the strained contact, whose strain energy is the learned potential's, at the chemical potentials given, which are in the middle of any range that is left free, and against the pure element for any added atoms. That with no reservoir has each cell at the potentials that favour it least, of those that the two crystals allow. A relaxation has settled once its forces are under 0.12 eV/Å and the next step promises under 0.03 eV, or once they are under 0.35 eV/Å and two steps have gained under 0.03 eV.", "check_against_measurements": {"summary": "The calculated electron barriers were compared with 84 published values, for cleanly laid metals and a few silicides on 16 semiconductors, and their difference between two semiconductors under one contact was 0.42 eV off (root mean square), or 0.38 eV without two partly finished cases. Diamond, SiC, GaN and ZnO were then set aside, as their barriers had been 0.6 to 1.2 eV off in separate checks of changing the contact, and on the other eleven it was 0.30 eV off, against 0.58 eV for predicting none, with barriers that were 0.16 eV too low on average, and nearly 0.4 eV on ZnS, ZnTe and CdTe. The difference between two contacts on one III–V crystal was worse than predicting none, and so was that between two nitrides or other such compounds on Si or Ge. On Ge, counting a later comparison, six of the seven contacts that were calculated under 0.35 eV measure 0.49 to 0.60. The ordered alloys, InAs, GaSb, AlSb, AlP, BP, BAs, BeTe, CdSe, the polar faces of CdS, compound contacts on any of these but Si and Ge, hole barriers, interface energies and the effect of changing the face are unchecked.", "properties": {"electron barrier": {"bar": "missed, with an error in a change of 0.42 eV, against a bar of 0.40 and 1.50 for predicting no change, once two partly finished cases are counted", "least_change_taken_as_resolved": "0.45 eV"}}, "failed": {"a barrier's change between two contacts on one III–V crystal": "an error in a change of 0.22 eV, against a bar of 0.40 and 0.17 for predicting no change", "a barrier's change between two nitrides or other such compounds on Si or Ge": "an error in a change of 0.36 eV, against a bar of 0.40 and 0.26 for predicting no change"}}, "notes": ["every interface is clean and at 0 K; the search lets the outer 3 to 4 Å of each crystal mix, which for a reactive metal can take up most or all of the contact, as that may be only 11 Å thick", "the search is short and can miss the lowest arrangement, and the barriers have no image lowering or band bending", "the k-mesh is shifted to leave out the zone's centre, so states at a band's very edge aren't sampled; a negative barrier means that the Fermi level lies in the band, and its size is rough", "VASP supplied the band edges' small steps from the k-mesh to the true extrema, and the spin–orbit shift"], "electron_barrier_eV": 1.77, "hole_barrier_eV": 0.64, "hse06_band_gap_eV": 2.41, "interface_energy_J_per_m2": 1.21, "interface_energy_with_no_reservoir_J_per_m2": 1.6, "values_are": "means over the cells", "cells_without_a_result": 0, "barrier_standard_error_eV": 0.08, "barrier_standard_error_is": "from the 0.14 eV by which such a contact's cells usually scatter", "chemical_potentials_against_the_elements_eV": {"Be": -0.47, "Te": -0.47, "Pd": -0.52, "Si": -1.04}, "cells": [{"contact_face": "(10-10)", "contact_strains_percent": [2.9, -2.8], "area_angstrom2": 113.3, "formula": "Be64Pd84Si38Te65", "electron_barrier_eV": 1.79, "hole_barrier_eV": 0.62, "interface_energy_J_per_m2": 1.27, "rough_electron_barriers_at_the_semiconductors_upper_and_lower_faces_from_the_field_in_its_middle_eV": [1.69, 1.89], "k_mesh": [4, 2, 1], "largest_force_eV_per_angstrom": 0.074, "relaxation_settled": true, "thickest_mixed_layer_angstrom": 1.3, "contact_atoms": 122, "contact_atoms_over_3.6_angstrom_from_the_semiconductors": 84, "structure_from_the_learned_potential": {"lattice_angstrom": [[-8.005, 5.66, 0.0], [-4.002, -11.32, 0.0], [3.336, 0.585, 41.578]], "species": ["Pd", "Pd", "Pd", "Pd", "Pd", "Si", "Si", "Si", "Si", "Si", "Pd", "Pd", "Pd", "Pd", "Pd", "Pd", "Be", "Be", "Pd", "Be", "Te", "Pd", "Pd", "Te", "Be", "Te", "Te", "Te", "Te", "Te", "Be", "Te", "Te", "Te", "Be", "Be", "Be", "Be", "Be", "Be", "Be", "Be", "Be", "Te", "Te", "Te", "Te", "Te", "Te", "Te", "Te", "Te", "Te", "Be", "Be", "Be", "Be", "Be", "Te", "Te", "Te", "Te", "Te", "Be", "Be", "Be", "Be", "Be", "Te", "Te", "Te", "Te", "Te", "Be", "Be", "Be", "Be", "Be", "Te", "Te", "Te", "Te", "Te", "Be", "Be", "Be", "Be", "Be", "Te", "Te", "Te", "Te", "Te", "Be", "Be", "Be", "Be", "Be", "Te", "Te", "Te", "Te", "Te", "Be", "Be", "Be", "Be", "Be", "Te", "Te", "Te", "Te", "Te", "Be", "Be", "Be", "Be", "Be", "Te", "Te", "Te", "Te", "Te", "Be", "Be", "Be", "Be", "Be", "Be", "Be", "Be", "Te", "Be", "Te", "Te", "Be", "Te", "Te", "Te", "Te", "Te", "Be", "Be", "Te", "Be", "Be", "Te", "Be", "Pd", "Pd", "Pd", "Pd", "Pd", "Si", "Pd", "Pd", "Si", "Si", "Pd", "Pd", "Pd", "Pd", "Pd", "Pd", "Pd", "Pd", "Si", "Si", "Si", "Si", "Si", "Pd", "Pd", "Pd", "Pd", "Pd", "Pd", "Pd", "Pd", "Pd", "Pd", "Si", "Si", "Si", "Si", "Si", "Pd", "Pd", "Pd", "Pd", "Pd", "Pd", "Pd", "Pd", "Pd", "Pd", "Si", "Si", "Si", "Si", "Si", "Pd", "Pd", "Pd", "Pd", "Pd", "Pd", "Pd", "Pd", "Pd", "Pd", "Si", "Si", "Si", "Si", "Si", "Pd", "Pd", "Pd", "Pd", "Pd", "Pd", "Pd", "Pd", "Pd", "Pd", "Si", "Si", "Si", "Si", "Si", "Pd", "Pd", "Pd", "Pd", "Pd", "Pd", "Pd", "Pd", "Pd", "Pd", "Si", "Si", "Si", "Si", "Si", "Pd", "Pd", "Pd", "Pd", "Pd"], "cartesian_positions_angstrom": [[-9.159, -1.786, -14.788], [-2.707, -0.639, -14.964], [-7.555, -8.396, -14.803], [-2.001, -3.503, -14.807], [-8.494, -4.918, -14.667], [-5.076, -1.082, -14.8], [-5.944, 2.44, -14.675], [-3.573, -7.842, -14.638], [-4.379, -4.114, -14.418], [-10.851, -5.09, -14.503], [-7.882, 4.058, -14.382], [-5.008, -9.731, -14.252], [-6.425, -2.942, -14.172], [-5.668, -6.262, -14.124], [-7.563, 0.53, -14.074], [-4.649, 0.723, -13.459], [-10.112, 0.053, -13.679], [-2.13, -1.853, -13.028], [-10.542, -3.304, -12.85], [-8.648, 2.1, -12.782], [-8.062, -6.71, -12.564], [-6.312, 2.665, -12.39], [-3.002, -3.985, -12.366], [-7.996, -1.482, -12.229], [-5.849, -2.784, -11.974], [-3.947, -6.638, -12.054], [-4.049, -1.23, -11.734], [-8.183, 4.414, -11.772], [-10.019, -4.218, -10.189], [-6.01, -9.71, -10.112], [-8.044, -5.657, -10.169], [-6.027, -4.24, -10.024], [-5.991, 1.419, -10.002], [-1.931, -4.315, -9.906], [-7.932, -0.026, -9.938], [-4.067, -11.074, -9.791], [-3.892, 0.177, -9.782], [-3.995, -5.592, -9.813], [-10.005, -2.878, -8.092], [-6.038, -8.501, -8.036], [-6.009, 2.856, -8.018], [-5.999, -2.836, -7.999], [-1.973, -2.789, -7.973], [-8.017, -7.042, -8.084], [-7.997, -1.461, -8.002], [-8.001, 4.276, -7.982], [-3.989, -1.428, -7.956], [-4.012, -7.12, -7.964], [-6.004, -4.245, -6.004], [-6.004, 1.415, -6.004], [-2.001, -4.245, -6.004], [-6.004, -9.905, -6.004], [-10.006, -4.245, -6.004], [-4.002, 0.0, -6.004], [-8.005, -5.66, -6.004], [0.0, 0.0, -6.004], [-4.002, -5.66, -6.004], [-8.005, 0.0, -6.004], [-4.002, -1.415, -4.002], [-8.005, -7.075, -4.002], [-8.005, 4.245, -4.002], [-4.002, -7.075, -4.002], [-8.005, -1.415, -4.002], [-6.004, -8.49, -4.002], [-6.004, -2.83, -4.002], [-10.006, -2.83, -4.002], [-2.001, -2.83, -4.002], [-6.004, 2.83, -4.002], [-6.004, -9.905, -2.001], [-6.004, -4.245, -2.001], [-10.006, -4.245, -2.001], [-2.001, -4.245, -2.001], [-6.004, 1.415, -2.001], [-4.002, -5.66, -2.001], [-4.002, 0.0, -2.001], [-8.005, 0.0, -2.001], [-4.002, -11.32, -2.001], [-8.005, -5.66, -2.001], [-4.002, -7.075, 0.0], [-4.002, -1.415, 0.0], [-8.005, -1.415, 0.0], [-8.005, 4.245, 0.0], [-8.005, -7.075, 0.0], [-2.001, -2.83, 0.0], [-6.004, -8.49, 0.0], [-6.004, 2.83, 0.0], [-10.006, -2.83, 0.0], [-6.004, -2.83, 0.0], [-2.001, -4.245, 2.001], [-6.004, -9.905, 2.001], [-6.004, 1.415, 2.001], [-10.006, -4.245, 2.001], [-6.004, -4.245, 2.001], [-4.002, -11.32, 2.001], [-4.002, -5.66, 2.001], [-8.005, -5.66, 2.001], [-8.005, 0.0, 2.001], [-4.002, 0.0, 2.001], [-8.005, 4.245, 4.002], [-4.002, -7.075, 4.002], [-8.005, -7.075, 4.002], [-8.005, -1.415, 4.002], [-4.002, -1.415, 4.002], [-10.006, -2.83, 4.002], [-2.001, -2.83, 4.002], [-6.004, -2.83, 4.002], [-6.004, 2.83, 4.002], [-6.004, -8.49, 4.002], [-10.006, -4.245, 6.004], [-2.001, -4.245, 6.004], [-6.004, -4.245, 6.004], [-6.004, 1.415, 6.004], [-6.004, -9.905, 6.004], [-8.005, 0.0, 6.004], [-4.002, -11.32, 6.004], [-4.002, 0.0, 6.004], [-8.005, -5.66, 6.004], [-4.002, -5.66, 6.004], [-3.991, -1.462, 7.917], [-7.996, -1.45, 7.969], [-8.018, -7.086, 8.002], [-8.006, 4.278, 8.024], [-4.008, -7.061, 8.102], [-5.999, -2.849, 7.987], [-1.971, -2.835, 7.994], [-10.02, -2.815, 8.011], [-6.01, -8.46, 8.042], [-6.028, 2.806, 8.024], [-4.053, 0.132, 9.712], [-7.91, 0.099, 9.812], [-8.05, -5.617, 9.914], [-1.953, -4.292, 9.984], [-8.032, 5.664, 10.082], [-6.014, -4.261, 10.022], [-10.031, -4.208, 10.042], [-3.979, -5.621, 10.132], [-5.974, 1.48, 10.031], [-2.021, 1.432, 10.118], [-3.899, -1.454, 11.56], [-7.877, 4.039, 11.886], [-7.888, -1.255, 11.925], [-5.95, -2.726, 11.91], [-1.962, -2.9, 12.016], [-8.197, -6.674, 12.158], [-9.309, -3.325, 12.205], [-2.825, 1.414, 12.444], [-3.968, -6.17, 12.697], [-6.186, 4.249, 13.724], [-9.833, -1.824, 13.838], [-2.732, -4.122, 13.849], [-4.104, 2.644, 13.86], [-3.597, -0.296, 13.896], [-9.118, -4.885, 13.898], [-4.612, -2.618, 14.063], [-7.019, -3.094, 14.026], [-6.398, -6.287, 14.057], [-5.658, 0.925, 14.168], [-11.186, -3.731, 14.16], [-7.994, 0.388, 14.169], [-1.157, -1.858, 14.206], [-5.533, -9.783, 14.343], [-6.766, 2.615, 15.36], [-11.406, -5.737, 15.393], [-4.262, -7.577, 15.394], [-5.878, -1.056, 15.487], [-4.99, -4.485, 15.531], [-9.103, 1.972, 15.746], [-7.4, -4.803, 15.779], [-8.245, -1.51, 15.788], [-6.607, -8.101, 15.8], [-1.863, -0.27, 15.862], [-8.802, -6.861, 15.982], [-3.317, -2.307, 16.127], [-9.846, -3.475, 16.216], [-2.313, -5.781, 16.111], [-4.261, 1.119, 16.241], [-7.332, 0.57, 17.31], [-8.233, 3.897, 17.394], [-6.575, -2.942, 17.368], [-4.91, -9.665, 17.31], [-5.727, -6.288, 17.446], [-5.036, -0.853, 17.723], [-5.878, 2.709, 17.642], [-4.225, -4.243, 17.74], [-10.633, -5.487, 17.672], [-3.443, -7.543, 17.666], [-2.69, -0.411, 18.092], [-7.499, -8.317, 18.07], [-1.889, -3.859, 18.062], [-8.281, -5.038, 18.034], [-9.04, -1.571, 18.076], [-6.551, -1.12, 19.574], [-7.342, 2.284, 19.556], [-5.768, -4.485, 19.611], [-0.18, 0.043, 19.579], [-4.927, -7.936, 19.57], [-2.263, 1.431, 19.554], [-7.052, -6.508, 19.596], [-1.438, -1.986, 19.571], [-7.845, -3.139, 19.531], [-8.641, 0.284, 19.536], [-4.768, 0.974, 19.538], [-9.582, -6.933, 19.622], [-3.961, -2.424, 19.548], [-10.358, -3.594, 19.444], [-3.16, -5.831, 19.572], [-2.673, -0.457, 21.046], [-7.501, -8.372, 21.042], [-1.895, -3.813, 21.031], [-8.299, -4.918, 21.063], [-9.092, -1.621, 20.989], [-5.049, -0.802, 21.463], [-5.837, 2.441, 21.452], [-4.221, -4.274, 21.449], [-10.664, -5.298, 21.412], [-3.433, -7.68, 21.457], [-5.021, -9.648, 21.808], [-5.781, -6.315, 21.762], [-8.109, 3.861, 21.806], [-6.534, -2.874, 21.845], [-7.452, 0.482, 21.757], [-4.117, 1.053, 22.943], [-9.067, -6.9, 22.874], [-3.458, -2.347, 22.944], [-9.85, -3.402, 22.937], [-2.533, -5.735, 22.922], [-1.847, -0.294, 23.292], [-6.628, -8.18, 23.31], [-9.02, 1.891, 23.282], [-7.374, -4.888, 23.27], [-8.235, -1.443, 23.251], [-11.504, -5.469, 23.663], [-4.3, -7.721, 23.759], [-6.663, 2.216, 23.754], [-5.028, -4.527, 23.725], [-5.946, -0.874, 23.744], [-3.442, -0.554, 25.147], [-4.175, 2.778, 25.13], [-2.546, -3.979, 25.174], [-8.942, -5.017, 25.044], [-9.761, -1.627, 25.113], [-11.058, -3.672, 25.264], [-3.863, -5.923, 25.372], [-6.181, 4.267, 25.011], [-4.638, -2.635, 25.148], [-5.503, 0.815, 25.408], [-5.54, -9.805, 25.163], [-6.358, -6.394, 25.295], [-0.739, -1.906, 24.976], [-7.091, -3.006, 25.042], [-7.936, 0.46, 25.642]]}, "structure_relaxed_in_r2scan": {"lattice_angstrom": [[-8.005, 5.66, 0.0], [-4.002, -11.32, 0.0], [3.366, 0.61, 41.575]], "species": ["Pd", "Pd", "Pd", "Pd", "Pd", "Si", "Si", "Si", "Si", "Si", "Pd", "Pd", "Pd", "Pd", "Pd", "Pd", "Be", "Be", "Pd", "Be", "Te", "Pd", "Pd", "Te", "Be", "Te", "Te", "Te", "Te", "Te", "Be", "Te", "Te", "Te", "Be", "Be", "Be", "Be", "Be", "Be", "Be", "Be", "Be", "Te", "Te", "Te", "Te", "Te", "Te", "Te", "Te", "Te", "Te", "Be", "Be", "Be", "Be", "Be", "Te", "Te", "Te", "Te", "Te", "Be", "Be", "Be", "Be", "Be", "Te", "Te", "Te", "Te", "Te", "Be", "Be", "Be", "Be", "Be", "Te", "Te", "Te", "Te", "Te", "Be", "Be", "Be", "Be", "Be", "Te", "Te", "Te", "Te", "Te", "Be", "Be", "Be", "Be", "Be", "Te", "Te", "Te", "Te", "Te", "Be", "Be", "Be", "Be", "Be", "Te", "Te", "Te", "Te", "Te", "Be", "Be", "Be", "Be", "Be", "Te", "Te", "Te", "Te", "Te", "Be", "Be", "Be", "Be", "Be", "Be", "Be", "Be", "Te", "Be", "Te", "Te", "Be", "Te", "Te", "Te", "Te", "Te", "Be", "Be", "Te", "Be", "Be", "Te", "Be", "Pd", "Pd", "Pd", "Pd", "Pd", "Si", "Pd", "Pd", "Si", "Si", "Pd", "Pd", "Pd", "Pd", "Pd", "Pd", "Pd", "Pd", "Si", "Si", "Si", "Si", "Si", "Pd", "Pd", "Pd", "Pd", "Pd", "Pd", "Pd", "Pd", "Pd", "Pd", "Si", "Si", "Si", "Si", "Si", "Pd", "Pd", "Pd", "Pd", "Pd", "Pd", "Pd", "Pd", "Pd", "Pd", "Si", "Si", "Si", "Si", "Si", "Pd", "Pd", "Pd", "Pd", "Pd", "Pd", "Pd", "Pd", "Pd", "Pd", "Si", "Si", "Si", "Si", "Si", "Pd", "Pd", "Pd", "Pd", "Pd", "Pd", "Pd", "Pd", "Pd", "Pd", "Si", "Si", "Si", "Si", "Si", "Pd", "Pd", "Pd", "Pd", "Pd", "Pd", "Pd", "Pd", "Pd", "Pd", "Si", "Si", "Si", "Si", "Si", "Pd", "Pd", "Pd", "Pd", "Pd"], "cartesian_positions_angstrom": [[-9.155, -1.79, -14.798], [-2.719, -0.677, -14.957], [-7.61, -8.407, -14.746], [-2.066, -3.517, -14.831], [-8.5, -4.931, -14.73], [-5.061, -1.159, -14.835], [-5.971, 2.419, -14.661], [-3.569, -7.872, -14.619], [-4.421, -4.156, -14.318], [-10.845, -5.144, -14.504], [-7.888, 4.016, -14.375], [-4.984, -9.749, -14.254], [-6.451, -2.944, -14.217], [-5.652, -6.309, -14.142], [-7.591, 0.542, -14.101], [-4.728, 0.644, -13.469], [-10.074, 0.072, -13.689], [-2.166, -1.899, -13.013], [-10.492, -3.341, -12.859], [-8.668, 2.086, -12.797], [-7.998, -6.633, -12.613], [-6.374, 2.642, -12.375], [-2.967, -4.018, -12.344], [-7.982, -1.49, -12.255], [-5.785, -2.794, -12.023], [-3.937, -6.694, -12.042], [-4.043, -1.22, -11.701], [-8.197, 4.461, -11.802], [-10.014, -4.212, -10.15], [-6.007, -9.709, -10.077], [-8.034, -5.626, -10.122], [-6.016, -4.219, -10.034], [-5.997, 1.412, -9.995], [-1.913, -4.316, -9.891], [-7.931, -0.039, -9.94], [-4.063, -11.068, -9.787], [-3.893, 0.183, -9.764], [-3.994, -5.573, -9.834], [-10.003, -2.863, -8.065], [-6.027, -8.487, -8.017], [-6.011, 2.854, -8.02], [-5.995, -2.833, -7.995], [-1.966, -2.789, -7.968], [-8.017, -7.044, -8.079], [-7.992, -1.462, -7.998], [-7.996, 4.275, -7.984], [-3.986, -1.428, -7.947], [-4.009, -7.101, -7.97], [-6.004, -4.245, -6.004], [-6.004, 1.415, -6.004], [-2.001, -4.245, -6.004], [-6.004, -9.905, -6.004], [-10.006, -4.245, -6.004], [-4.002, 0.0, -6.004], [-8.005, -5.66, -6.004], [0.0, 0.0, -6.004], [-4.002, -5.66, -6.004], [-8.005, 0.0, -6.004], [-4.002, -1.415, -4.002], [-8.005, -7.075, -4.002], [-8.005, 4.245, -4.002], [-4.002, -7.075, -4.002], [-8.005, -1.415, -4.002], [-6.004, -8.49, -4.002], [-6.004, -2.83, -4.002], [-10.006, -2.83, -4.002], [-2.001, -2.83, -4.002], [-6.004, 2.83, -4.002], [-6.004, -9.905, -2.001], [-6.004, -4.245, -2.001], [-10.006, -4.245, -2.001], [-2.001, -4.245, -2.001], [-6.004, 1.415, -2.001], [-4.002, -5.66, -2.001], [-4.002, 0.0, -2.001], [-8.005, 0.0, -2.001], [-4.002, -11.32, -2.001], [-8.005, -5.66, -2.001], [-4.002, -7.075, 0.0], [-4.002, -1.415, 0.0], [-8.005, -1.415, 0.0], [-8.005, 4.245, 0.0], [-8.005, -7.075, 0.0], [-2.001, -2.83, 0.0], [-6.004, -8.49, 0.0], [-6.004, 2.83, 0.0], [-10.006, -2.83, 0.0], [-6.004, -2.83, 0.0], [-2.001, -4.245, 2.001], [-6.004, -9.905, 2.001], [-6.004, 1.415, 2.001], [-10.006, -4.245, 2.001], [-6.004, -4.245, 2.001], [-4.002, -11.32, 2.001], [-4.002, -5.66, 2.001], [-8.005, -5.66, 2.001], [-8.005, 0.0, 2.001], [-4.002, 0.0, 2.001], [-8.005, 4.245, 4.002], [-4.002, -7.075, 4.002], [-8.005, -7.075, 4.002], [-8.005, -1.415, 4.002], [-4.002, -1.415, 4.002], [-10.006, -2.83, 4.002], [-2.001, -2.83, 4.002], [-6.004, -2.83, 4.002], [-6.004, 2.83, 4.002], [-6.004, -8.49, 4.002], [-10.006, -4.245, 6.004], [-2.001, -4.245, 6.004], [-6.004, -4.245, 6.004], [-6.004, 1.415, 6.004], [-6.004, -9.905, 6.004], [-8.005, 0.0, 6.004], [-4.002, -11.32, 6.004], [-4.002, 0.0, 6.004], [-8.005, -5.66, 6.004], [-4.002, -5.66, 6.004], [-3.987, -1.458, 7.91], [-7.996, -1.448, 7.969], [-8.018, -7.084, 8.001], [-8.006, 4.276, 8.02], [-4.012, -7.063, 8.09], [-5.994, -2.841, 7.986], [-1.97, -2.832, 7.991], [-10.018, -2.812, 8.009], [-6.012, -8.461, 8.036], [-6.027, 2.812, 8.017], [-4.043, 0.115, 9.713], [-7.925, 0.086, 9.816], [-8.028, -5.614, 9.913], [-1.957, -4.286, 9.974], [-8.036, 5.667, 10.082], [-6.012, -4.237, 10.029], [-10.017, -4.21, 10.028], [-3.981, -5.612, 10.108], [-5.974, 1.461, 10.003], [-2.022, 1.438, 10.121], [-3.89, -1.449, 11.567], [-7.856, 4.027, 11.851], [-7.877, -1.244, 11.952], [-5.93, -2.713, 11.939], [-1.947, -2.897, 12.014], [-8.181, -6.711, 12.137], [-9.385, -3.354, 12.213], [-2.801, 1.419, 12.467], [-3.992, -6.158, 12.673], [-6.219, 4.236, 13.747], [-9.842, -1.792, 13.794], [-2.728, -4.132, 13.86], [-4.103, 2.63, 13.888], [-3.583, -0.298, 13.918], [-9.12, -4.936, 13.878], [-4.617, -2.638, 14.052], [-7.064, -3.097, 14.033], [-6.421, -6.279, 14.087], [-5.658, 0.911, 14.186], [-11.175, -3.725, 14.144], [-7.992, 0.383, 14.23], [-1.122, -1.879, 14.21], [-5.533, -9.795, 14.363], [-6.746, 2.624, 15.367], [-11.412, -5.715, 15.418], [-4.25, -7.597, 15.387], [-5.872, -1.088, 15.498], [-5.032, -4.445, 15.548], [-9.098, 1.976, 15.76], [-7.429, -4.798, 15.79], [-8.266, -1.495, 15.797], [-6.613, -8.085, 15.793], [-1.86, -0.295, 15.858], [-8.804, -6.854, 15.993], [-3.311, -2.299, 16.09], [-9.816, -3.456, 16.173], [-2.329, -5.792, 16.111], [-4.322, 1.097, 16.285], [-7.379, 0.572, 17.283], [-8.187, 3.889, 17.412], [-6.576, -2.929, 17.401], [-4.917, -9.642, 17.316], [-5.71, -6.283, 17.436], [-5.015, -0.888, 17.74], [-5.873, 2.669, 17.654], [-4.24, -4.213, 17.743], [-10.63, -5.472, 17.687], [-3.441, -7.548, 17.674], [-2.674, -0.432, 18.088], [-7.495, -8.317, 18.055], [-1.913, -3.833, 18.057], [-8.288, -5.024, 18.043], [-9.048, -1.572, 18.087], [-6.572, -1.07, 19.576], [-7.34, 2.256, 19.561], [-5.758, -4.508, 19.622], [-0.182, 0.048, 19.584], [-4.929, -7.903, 19.58], [-2.249, 1.443, 19.526], [-7.056, -6.514, 19.582], [-1.428, -1.988, 19.58], [-7.829, -3.13, 19.532], [-8.668, 0.293, 19.53], [-4.743, 0.97, 19.531], [-9.577, -6.95, 19.614], [-3.966, -2.421, 19.594], [-10.363, -3.594, 19.426], [-3.152, -5.825, 19.569], [-2.668, -0.438, 21.044], [-7.5, -8.378, 21.032], [-1.907, -3.813, 21.033], [-8.303, -4.917, 21.045], [-9.106, -1.62, 20.981], [-5.048, -0.789, 21.448], [-5.839, 2.42, 21.44], [-4.222, -4.293, 21.465], [-10.656, -5.306, 21.401], [-3.439, -7.656, 21.462], [-5.019, -9.627, 21.794], [-5.819, -6.319, 21.798], [-8.105, 3.866, 21.79], [-6.54, -2.865, 21.807], [-7.501, 0.481, 21.793], [-4.176, 1.056, 22.935], [-9.118, -6.898, 22.841], [-3.491, -2.333, 22.933], [-9.886, -3.397, 22.926], [-2.568, -5.738, 22.948], [-1.86, -0.244, 23.274], [-6.628, -8.228, 23.293], [-9.05, 1.914, 23.262], [-7.401, -4.854, 23.25], [-8.229, -1.512, 23.225], [-11.516, -5.443, 23.655], [-4.307, -7.741, 23.773], [-6.692, 2.223, 23.756], [-5.044, -4.51, 23.737], [-5.959, -0.889, 23.736], [-3.426, -0.519, 25.119], [-4.177, 2.804, 25.108], [-2.516, -3.966, 25.182], [-8.944, -5.022, 25.043], [-9.716, -1.658, 25.116], [-11.055, -3.661, 25.291], [-3.82, -5.942, 25.357], [-6.188, 4.27, 24.989], [-4.604, -2.61, 25.131], [-5.504, 0.835, 25.388], [-5.524, -9.782, 25.219], [-6.364, -6.401, 25.263], [-0.745, -1.874, 24.893], [-7.061, -3.022, 25.031], [-7.932, 0.446, 25.685]]}}, {"contact_face": "(10-10)", "contact_strains_percent": [4.7, -4.5], "area_angstrom2": 90.6, "formula": "Be49Pd63Si28Te52", "electron_barrier_eV": 1.75, "hole_barrier_eV": 0.66, "interface_energy_J_per_m2": 1.17, "rough_electron_barriers_at_the_semiconductors_upper_and_lower_faces_from_the_field_in_its_middle_eV": [1.82, 1.68], "k_mesh": [4, 2, 1], "largest_force_eV_per_angstrom": 0.084, "relaxation_settled": true, "thickest_mixed_layer_angstrom": 0.0, "contact_atoms": 91, "contact_atoms_over_3.6_angstrom_from_the_semiconductors": 63, "structure_from_the_learned_potential": {"lattice_angstrom": [[4.002, 5.66, 0.0], [-12.007, 5.66, 0.0], [4.458, -3.875, 40.0]], "species": ["Pd", "Pd", "Pd", "Pd", "Pd", "Pd", "Si", "Pd", "Pd", "Si", "Si", "Pd", "Pd", "Pd", "Pd", "Si", "Pd", "Pd", "Pd", "Be", "Be", "Te", "Te", "Te", "Te", "Te", "Te", "Te", "Te", "Be", "Be", "Be", "Be", "Be", "Be", "Be", "Be", "Te", "Te", "Te", "Te", "Te", "Te", "Te", "Te", "Be", "Be", "Be", "Be", "Te", "Te", "Te", "Te", "Be", "Be", "Be", "Be", "Te", "Te", "Te", "Te", "Be", "Be", "Be", "Be", "Te", "Te", "Te", "Te", "Be", "Be", "Be", "Be", "Te", "Te", "Te", "Te", "Be", "Be", "Be", "Be", "Te", "Te", "Te", "Te", "Be", "Be", "Be", "Be", "Te", "Te", "Te", "Te", "Be", "Be", "Be", "Be", "Te", "Te", "Te", "Te", "Be", "Be", "Be", "Be", "Be", "Be", "Be", "Te", "Be", "Te", "Te", "Te", "Te", "Be", "Te", "Te", "Te", "Be", "Be", "Pd", "Pd", "Pd", "Pd", "Pd", "Pd", "Pd", "Pd", "Pd", "Pd", "Si", "Si", "Si", "Si", "Pd", "Pd", "Pd", "Pd", "Pd", "Pd", "Si", "Si", "Si", "Si", "Pd", "Pd", "Pd", "Pd", "Pd", "Pd", "Pd", "Pd", "Si", "Si", "Si", "Si", "Pd", "Pd", "Pd", "Pd", "Pd", "Pd", "Pd", "Pd", "Pd", "Pd", "Pd", "Pd", "Si", "Si", "Si", "Si", "Pd", "Pd", "Pd", "Pd", "Si", "Si", "Si", "Si", "Pd", "Pd", "Pd", "Pd", "Pd", "Pd", "Pd", "Pd", "Si", "Si", "Si", "Si"], "cartesian_positions_angstrom": [[0.036, 6.29, -15.745], [-7.112, 7.4, -15.775], [-2.125, 3.134, -15.678], [-8.931, 4.875, -15.678], [-7.375, 10.133, -14.568], [-2.429, 5.895, -14.596], [-5.509, 8.509, -14.482], [-9.306, 7.252, -14.197], [-4.492, 3.001, -14.28], [1.772, 6.809, -14.184], [-0.602, 4.332, -14.276], [-3.205, 8.66, -14.19], [-5.127, 6.064, -14.176], [0.019, 1.842, -14.136], [1.829, 4.334, -13.986], [-7.435, 5.598, -13.906], [-0.116, 6.337, -12.859], [-6.882, 7.718, -12.742], [-2.079, 2.987, -12.682], [-9.908, 8.302, -12.146], [-1.864, 8.599, -12.142], [-4.108, 4.671, -12.102], [-8.127, 9.971, -12.014], [-8.045, 4.117, -11.823], [0.104, 4.006, -11.588], [-2.028, 1.479, -10.107], [-1.949, 7.131, -10.085], [-6.044, 7.121, -10.074], [-9.968, 6.975, -10.035], [-8.055, 11.382, -9.959], [-4.022, 5.817, -9.938], [-7.912, 5.642, -9.866], [0.031, 5.759, -9.838], [-10.001, 8.456, -8.033], [-6.036, 8.479, -8.034], [-2.01, 2.817, -8.037], [-1.97, 8.507, -8.012], [-3.984, 4.278, -8.031], [-8.026, 9.907, -8.014], [-8.006, 4.197, -7.952], [0.003, 4.222, -7.951], [-6.004, 7.075, -6.004], [-2.001, 7.075, -6.004], [-10.006, 7.075, -6.004], [-2.001, 1.415, -6.004], [-8.005, 5.66, -6.004], [-4.002, 5.66, -6.004], [0.0, 0.0, -6.004], [0.0, 5.66, -6.004], [-8.005, 4.245, -4.002], [-4.002, 4.245, -4.002], [-8.005, 9.905, -4.002], [0.0, 4.245, -4.002], [-6.004, 8.49, -4.002], [-6.004, 2.83, -4.002], [2.001, 2.83, -4.002], [-2.001, 2.83, -4.002], [-6.004, 7.075, -2.001], [-2.001, 7.075, -2.001], [-10.006, 7.075, -2.001], [-2.001, 1.415, -2.001], [-8.005, 5.66, -2.001], [-4.002, 5.66, -2.001], [0.0, 0.0, -2.001], [0.0, 5.66, -2.001], [-8.005, 4.245, 0.0], [-4.002, 4.245, 0.0], [-8.005, 9.905, 0.0], [0.0, 4.245, 0.0], [-6.004, 8.49, 0.0], [-6.004, 2.83, 0.0], [2.001, 2.83, 0.0], [-2.001, 2.83, 0.0], [-6.004, 7.075, 2.001], [-2.001, 7.075, 2.001], [-10.006, 7.075, 2.001], [-2.001, 1.415, 2.001], [-8.005, 5.66, 2.001], [-4.002, 5.66, 2.001], [0.0, 0.0, 2.001], [0.0, 5.66, 2.001], [-8.005, 4.245, 4.002], [-4.002, 4.245, 4.002], [-8.005, 9.905, 4.002], [0.0, 4.245, 4.002], [-6.004, 8.49, 4.002], [-6.004, 2.83, 4.002], [2.001, 2.83, 4.002], [-2.001, 2.83, 4.002], [-6.004, 7.075, 6.004], [-2.001, 7.075, 6.004], [-10.006, 7.075, 6.004], [-2.001, 1.415, 6.004], [-8.005, 5.66, 6.004], [-4.002, 5.66, 6.004], [0.0, 0.0, 6.004], [0.0, 5.66, 6.004], [-7.998, 4.206, 7.944], [-0.004, 4.205, 7.974], [-8.032, 9.929, 7.994], [-3.997, 4.266, 8.072], [-6.04, 8.536, 7.936], [-10.007, 8.468, 8.044], [-2.019, 2.791, 8.046], [-1.966, 8.48, 8.05], [-8.008, 5.69, 9.84], [3.94, 5.81, 9.876], [0.092, 5.636, 9.927], [-6.067, 7.114, 9.898], [-4.025, 5.794, 10.003], [-9.981, 7.073, 10.114], [-1.918, 7.036, 10.14], [-2.056, 1.493, 10.101], [-7.869, 4.009, 11.654], [-6.057, 8.713, 11.724], [0.098, 3.97, 11.855], [-8.098, 10.156, 12.015], [-4.198, 5.083, 12.408], [-9.917, 8.355, 12.581], [-2.214, 7.991, 12.617], [-0.435, 6.373, 12.945], [-2.247, 3.418, 13.022], [-7.562, 7.733, 13.158], [-9.624, 5.134, 13.304], [1.307, 4.598, 14.332], [-4.772, 3.156, 14.218], [-0.455, 2.113, 14.616], [-3.47, 9.245, 14.416], [-5.615, 6.083, 14.436], [-2.81, 6.381, 14.469], [-2.712, 1.463, 14.384], [-5.774, 8.598, 14.49], [-1.043, 4.663, 14.686], [-7.942, 5.976, 14.752], [-9.79, 7.563, 14.834], [-7.963, 10.464, 14.788], [-2.637, 3.455, 15.988], [-0.492, 6.688, 15.984], [-7.381, 7.954, 16.135], [-9.544, 4.818, 16.123], [-2.275, 8.249, 16.275], [-11.386, 6.518, 16.39], [-4.376, 5.142, 16.343], [-9.472, 9.396, 16.404], [2.157, 6.209, 16.577], [-6.86, 5.073, 16.821], [-0.035, 3.946, 16.832], [-4.644, 7.678, 16.524], [-4.414, 2.998, 18.022], [-9.462, 7.253, 17.807], [-2.345, 5.7, 17.8], [-7.436, 10.052, 18.026], [0.156, 6.042, 18.248], [-8.923, 4.383, 18.36], [-1.913, 3.223, 18.331], [-6.786, 7.373, 18.34], [1.897, 4.37, 18.71], [-3.101, 8.479, 18.655], [-0.134, 1.601, 18.584], [-4.948, 5.862, 18.682], [-1.159, 6.833, 20.139], [-10.049, 5.709, 20.105], [-3.074, 4.289, 20.214], [-8.153, 8.249, 20.126], [1.58, 6.953, 20.12], [-7.35, 5.435, 19.964], [-0.382, 4.02, 20.278], [-5.396, 8.363, 20.248], [-8.385, 10.898, 20.107], [-5.428, 3.798, 20.107], [-10.503, 8.12, 20.184], [-3.483, 6.759, 20.362], [1.989, 4.439, 21.655], [-3.112, 8.81, 21.757], [-0.122, 1.446, 21.652], [-5.169, 5.708, 21.676], [0.089, 5.944, 22.03], [-8.874, 4.748, 22.006], [-1.948, 3.024, 21.994], [-6.925, 7.364, 22.033], [-7.298, 9.96, 22.187], [-4.439, 2.911, 22.256], [-9.474, 7.247, 22.442], [-2.505, 5.983, 22.543], [2.136, 6.429, 23.662], [-7.018, 5.306, 23.632], [0.022, 3.73, 23.457], [-4.82, 7.702, 23.71], [-9.418, 9.573, 23.932], [-2.354, 8.227, 24.013], [-11.488, 6.532, 23.924], [-4.536, 5.112, 23.975]]}, "structure_relaxed_in_r2scan": {"lattice_angstrom": [[4.002, 5.66, 0.0], [-12.007, 5.66, 0.0], [4.46, -3.875, 40.011]], "species": ["Pd", "Pd", "Pd", "Pd", "Pd", "Pd", "Si", "Pd", "Pd", "Si", "Si", "Pd", "Pd", "Pd", "Pd", "Si", "Pd", "Pd", "Pd", "Be", "Be", "Te", "Te", "Te", "Te", "Te", "Te", "Te", "Te", "Be", "Be", "Be", "Be", "Be", "Be", "Be", "Be", "Te", "Te", "Te", "Te", "Te", "Te", "Te", "Te", "Be", "Be", "Be", "Be", "Te", "Te", "Te", "Te", "Be", "Be", "Be", "Be", "Te", "Te", "Te", "Te", "Be", "Be", "Be", "Be", "Te", "Te", "Te", "Te", "Be", "Be", "Be", "Be", "Te", "Te", "Te", "Te", "Be", "Be", "Be", "Be", "Te", "Te", "Te", "Te", "Be", "Be", "Be", "Be", "Te", "Te", "Te", "Te", "Be", "Be", "Be", "Be", "Te", "Te", "Te", "Te", "Be", "Be", "Be", "Be", "Be", "Be", "Be", "Te", "Be", "Te", "Te", "Te", "Te", "Be", "Te", "Te", "Te", "Be", "Be", "Pd", "Pd", "Pd", "Pd", "Pd", "Pd", "Pd", "Pd", "Pd", "Pd", "Si", "Si", "Si", "Si", "Pd", "Pd", "Pd", "Pd", "Pd", "Pd", "Si", "Si", "Si", "Si", "Pd", "Pd", "Pd", "Pd", "Pd", "Pd", "Pd", "Pd", "Si", "Si", "Si", "Si", "Pd", "Pd", "Pd", "Pd", "Pd", "Pd", "Pd", "Pd", "Pd", "Pd", "Pd", "Pd", "Si", "Si", "Si", "Si", "Pd", "Pd", "Pd", "Pd", "Si", "Si", "Si", "Si", "Pd", "Pd", "Pd", "Pd", "Pd", "Pd", "Pd", "Pd", "Si", "Si", "Si", "Si"], "cartesian_positions_angstrom": [[0.027, 6.295, -15.755], [-7.096, 7.379, -15.772], [-2.115, 3.17, -15.693], [-8.933, 4.856, -15.682], [-7.377, 10.116, -14.549], [-2.415, 5.888, -14.549], [-5.501, 8.503, -14.496], [-9.296, 7.253, -14.211], [-4.502, 2.992, -14.3], [1.756, 6.852, -14.222], [-0.581, 4.331, -14.3], [-3.21, 8.602, -14.131], [-5.122, 6.08, -14.175], [0.026, 1.867, -14.162], [1.83, 4.346, -13.968], [-7.435, 5.587, -13.933], [-0.082, 6.314, -12.854], [-6.858, 7.724, -12.729], [-2.07, 3.011, -12.703], [-9.952, 8.262, -12.157], [-1.843, 8.598, -12.121], [-4.089, 4.679, -12.103], [-8.159, 9.926, -11.997], [-8.02, 4.12, -11.796], [0.124, 4.006, -11.574], [-2.041, 1.462, -10.064], [-1.945, 7.134, -10.058], [-6.05, 7.121, -10.039], [-9.984, 6.95, -10.04], [-8.076, 11.357, -9.971], [-4.018, 5.82, -9.942], [-7.915, 5.652, -9.852], [0.028, 5.746, -9.83], [-10.014, 8.451, -8.039], [-6.039, 8.492, -8.022], [-2.02, 2.829, -8.024], [-1.973, 8.511, -8.003], [-3.992, 4.284, -8.029], [-8.04, 9.901, -8.011], [-8.003, 4.201, -7.95], [-0.004, 4.218, -7.947], [-6.004, 7.075, -6.004], [-2.001, 7.075, -6.004], [-10.006, 7.075, -6.004], [-2.001, 1.415, -6.004], [-8.005, 5.66, -6.004], [-4.002, 5.66, -6.004], [0.0, 0.0, -6.004], [0.0, 5.66, -6.004], [-8.005, 4.245, -4.002], [-4.002, 4.245, -4.002], [-8.005, 9.905, -4.002], [0.0, 4.245, -4.002], [-6.004, 8.49, -4.002], [-6.004, 2.83, -4.002], [2.001, 2.83, -4.002], [-2.001, 2.83, -4.002], [-6.004, 7.075, -2.001], [-2.001, 7.075, -2.001], [-10.006, 7.075, -2.001], [-2.001, 1.415, -2.001], [-8.005, 5.66, -2.001], [-4.002, 5.66, -2.001], [0.0, 0.0, -2.001], [0.0, 5.66, -2.001], [-8.005, 4.245, 0.0], [-4.002, 4.245, 0.0], [-8.005, 9.905, 0.0], [0.0, 4.245, 0.0], [-6.004, 8.49, 0.0], [-6.004, 2.83, 0.0], [2.001, 2.83, 0.0], [-2.001, 2.83, 0.0], [-6.004, 7.075, 2.001], [-2.001, 7.075, 2.001], [-10.006, 7.075, 2.001], [-2.001, 1.415, 2.001], [-8.005, 5.66, 2.001], [-4.002, 5.66, 2.001], [0.0, 0.0, 2.001], [0.0, 5.66, 2.001], [-8.005, 4.245, 4.002], [-4.002, 4.245, 4.002], [-8.005, 9.905, 4.002], [0.0, 4.245, 4.002], [-6.004, 8.49, 4.002], [-6.004, 2.83, 4.002], [2.001, 2.83, 4.002], [-2.001, 2.83, 4.002], [-6.004, 7.075, 6.004], [-2.001, 7.075, 6.004], [-10.006, 7.075, 6.004], [-2.001, 1.415, 6.004], [-8.005, 5.66, 6.004], [-4.002, 5.66, 6.004], [0.0, 0.0, 6.004], [0.0, 5.66, 6.004], [-7.994, 4.203, 7.943], [-0.005, 4.198, 7.962], [-8.025, 9.919, 7.984], [-4.002, 4.254, 8.065], [-6.034, 8.533, 7.933], [-10.005, 8.468, 8.035], [-2.018, 2.791, 8.033], [-1.972, 8.474, 8.046], [-8.009, 5.685, 9.84], [3.961, 5.784, 9.873], [0.099, 5.607, 9.92], [-6.064, 7.105, 9.882], [-4.027, 5.786, 9.99], [-9.978, 7.057, 10.068], [-1.909, 7.005, 10.122], [-2.043, 1.457, 10.048], [-7.867, 3.97, 11.638], [-6.048, 8.647, 11.767], [0.115, 3.952, 11.841], [-8.09, 10.167, 12.022], [-4.185, 5.067, 12.414], [-9.891, 8.374, 12.634], [-2.23, 7.943, 12.597], [-0.453, 6.311, 12.968], [-2.259, 3.399, 13.012], [-7.612, 7.76, 13.18], [-9.61, 5.139, 13.268], [1.351, 4.573, 14.359], [-4.797, 3.125, 14.197], [-0.474, 2.136, 14.639], [-3.455, 9.28, 14.414], [-5.608, 6.123, 14.422], [-2.819, 6.412, 14.505], [-2.714, 1.451, 14.404], [-5.763, 8.622, 14.452], [-1.032, 4.656, 14.65], [-7.945, 5.997, 14.741], [-9.819, 7.523, 14.885], [-7.957, 10.55, 14.806], [-2.661, 3.513, 15.964], [-0.499, 6.702, 15.991], [-7.37, 7.986, 16.115], [-9.539, 4.839, 16.116], [-2.271, 8.298, 16.285], [-11.393, 6.553, 16.433], [-4.384, 5.202, 16.359], [-9.469, 9.409, 16.406], [2.161, 6.229, 16.629], [-6.868, 5.131, 16.806], [-0.059, 4.014, 16.819], [-4.62, 7.687, 16.519], [-4.408, 3.03, 18.002], [-9.446, 7.25, 17.81], [-2.354, 5.719, 17.844], [-7.471, 10.116, 17.994], [0.148, 6.041, 18.264], [-8.949, 4.4, 18.354], [-1.895, 3.278, 18.336], [-6.823, 7.371, 18.33], [1.864, 4.324, 18.728], [-3.097, 8.529, 18.655], [-0.111, 1.678, 18.595], [-4.975, 5.873, 18.693], [-1.119, 6.86, 20.159], [-10.074, 5.704, 20.107], [-3.077, 4.275, 20.219], [-8.14, 8.266, 20.118], [1.618, 6.932, 20.105], [-7.374, 5.424, 19.963], [-0.39, 4.01, 20.384], [-5.382, 8.354, 20.224], [-8.41, 10.916, 20.088], [-5.417, 3.793, 20.124], [-10.487, 8.11, 20.24], [-3.447, 6.752, 20.321], [2.016, 4.433, 21.676], [-3.127, 8.802, 21.761], [-0.124, 1.434, 21.69], [-5.16, 5.744, 21.644], [0.136, 5.977, 22.036], [-8.874, 4.745, 21.998], [-1.967, 2.999, 22.006], [-6.906, 7.401, 22.032], [-7.264, 9.936, 22.188], [-4.462, 2.952, 22.298], [-9.456, 7.235, 22.437], [-2.523, 6.044, 22.549], [2.153, 6.388, 23.731], [-6.997, 5.335, 23.615], [0.015, 3.768, 23.458], [-4.802, 7.696, 23.749], [-9.456, 9.557, 23.968], [-2.339, 8.209, 24.019], [-11.488, 6.59, 23.971], [-4.523, 5.122, 23.951]]}}, {"contact_face": "(10-10)", "contact_strains_percent": [4.7, -4.5], "area_angstrom2": 90.6, "formula": "Be53Pd70Si32Te56", "electron_barrier_eV": 1.76, "hole_barrier_eV": 0.65, "interface_energy_J_per_m2": 1.18, "rough_electron_barriers_at_the_semiconductors_upper_and_lower_faces_from_the_field_in_its_middle_eV": [1.92, 1.6], "k_mesh": [4, 2, 1], "largest_force_eV_per_angstrom": 0.063, "relaxation_settled": true, "thickest_mixed_layer_angstrom": 0.4, "contact_atoms": 102, "contact_atoms_over_3.6_angstrom_from_the_semiconductors": 74, "structure_from_the_learned_potential": {"lattice_angstrom": [[4.002, 5.66, 0.0], [-12.007, 5.66, 0.0], [0.59, 2.002, 43.919]], "species": ["Pd", "Pd", "Pd", "Pd", "Si", "Pd", "Pd", "Pd", "Si", "Si", "Pd", "Si", "Pd", "Pd", "Pd", "Pd", "Si", "Si", "Si", "Si", "Pd", "Pd", "Pd", "Pd", "Pd", "Pd", "Be", "Be", "Be", "Te", "Te", "Be", "Te", "Te", "Te", "Te", "Be", "Te", "Be", "Be", "Te", "Be", "Te", "Te", "Be", "Te", "Be", "Be", "Te", "Be", "Be", "Be", "Be", "Be", "Te", "Te", "Te", "Te", "Te", "Te", "Te", "Te", "Be", "Be", "Be", "Be", "Te", "Te", "Te", "Te", "Be", "Be", "Be", "Be", "Te", "Te", "Te", "Te", "Be", "Be", "Be", "Be", "Te", "Te", "Te", "Te", "Be", "Be", "Be", "Be", "Te", "Te", "Te", "Te", "Be", "Be", "Be", "Be", "Te", "Te", "Te", "Te", "Be", "Be", "Be", "Be", "Te", "Te", "Te", "Te", "Be", "Be", "Be", "Be", "Te", "Te", "Te", "Te", "Be", "Be", "Be", "Be", "Be", "Be", "Be", "Te", "Te", "Be", "Te", "Te", "Te", "Te", "Be", "Te", "Pd", "Te", "Pd", "Pd", "Pd", "Si", "Pd", "Pd", "Pd", "Pd", "Si", "Pd", "Si", "Si", "Pd", "Pd", "Pd", "Pd", "Pd", "Pd", "Pd", "Si", "Si", "Si", "Si", "Pd", "Pd", "Pd", "Pd", "Pd", "Pd", "Pd", "Pd", "Si", "Si", "Si", "Si", "Pd", "Pd", "Pd", "Pd", "Si", "Si", "Si", "Si", "Pd", "Pd", "Pd", "Pd", "Pd", "Pd", "Pd", "Pd", "Pd", "Pd", "Pd", "Pd", "Si", "Si", "Si", "Si", "Pd", "Pd", "Pd", "Pd", "Pd", "Pd", "Pd", "Pd", "Si", "Si", "Si", "Si", "Pd", "Pd", "Pd", "Pd"], "cartesian_positions_angstrom": [[-6.776, 5.674, -18.469], [-2.475, 4.475, -18.447], [-1.739, 1.556, -18.295], [-4.66, 8.781, -18.382], [-4.438, 6.146, -18.333], [-9.544, 5.918, -18.382], [-7.442, 8.71, -18.193], [0.294, 4.324, -18.262], [0.594, 1.846, -18.264], [-6.336, 3.262, -18.011], [-0.466, 7.305, -18.008], [2.624, 4.698, -17.972], [-2.875, 6.912, -16.69], [-4.71, 4.411, -16.638], [-9.833, 8.3, -16.619], [-7.768, 11.38, -16.54], [-8.004, 6.745, -16.636], [-2.92, 2.789, -16.501], [-1.033, 5.277, -16.52], [-5.848, 9.812, -16.471], [-5.664, 7.206, -16.369], [1.232, 5.826, -16.078], [-0.626, 2.872, -15.964], [-7.593, 4.514, -16.009], [-7.532, 8.988, -15.127], [-2.552, 4.599, -14.804], [-4.168, 6.166, -14.8], [-0.206, 5.594, -14.173], [-7.846, 11.185, -14.123], [-1.963, 7.325, -14.069], [-9.988, 7.182, -14.066], [-8.056, 5.621, -14.014], [-1.772, 1.35, -13.937], [-6.096, 7.043, -13.692], [-3.989, 4.236, -12.156], [-0.012, 4.289, -12.067], [-10.019, 8.557, -12.015], [-7.978, 9.912, -12.016], [-2.016, 8.55, -11.945], [-2.03, 2.875, -11.921], [-8.039, 4.25, -11.986], [-5.987, 8.543, -11.804], [-10.007, 7.108, -10.031], [-2.001, 7.076, -10.015], [-3.969, 5.619, -10.085], [-1.998, 1.414, -9.986], [-0.004, 5.675, -10.026], [-7.999, 11.354, -10.002], [-5.984, 7.036, -9.932], [-8.015, 5.674, -9.994], [-2.001, 8.488, -8.004], [-10.006, 8.5, -8.004], [-2.002, 2.837, -7.991], [-5.997, 8.49, -7.973], [-3.998, 4.24, -8.029], [0.001, 4.251, -8.019], [-7.997, 9.909, -8.016], [-8.008, 4.246, -8.0], [-6.004, 7.075, -6.004], [-2.001, 7.075, -6.004], [-10.006, 7.075, -6.004], [-2.001, 1.415, -6.004], [-8.005, 5.66, -6.004], [-4.002, 5.66, -6.004], [0.0, 0.0, -6.004], [0.0, 5.66, -6.004], [-8.005, 4.245, -4.002], [-4.002, 4.245, -4.002], [-8.005, 9.905, -4.002], [0.0, 4.245, -4.002], [-6.004, 8.49, -4.002], [-6.004, 2.83, -4.002], [2.001, 2.83, -4.002], [-2.001, 2.83, -4.002], [-6.004, 7.075, -2.001], [-2.001, 7.075, -2.001], [-10.006, 7.075, -2.001], [-2.001, 1.415, -2.001], [-8.005, 5.66, -2.001], [-4.002, 5.66, -2.001], [0.0, 0.0, -2.001], [0.0, 5.66, -2.001], [-8.005, 4.245, 0.0], [-4.002, 4.245, 0.0], [-8.005, 9.905, 0.0], [0.0, 4.245, 0.0], [-6.004, 8.49, 0.0], [-6.004, 2.83, 0.0], [2.001, 2.83, 0.0], [-2.001, 2.83, 0.0], [-6.004, 7.075, 2.001], [-2.001, 7.075, 2.001], [-10.006, 7.075, 2.001], [-2.001, 1.415, 2.001], [-8.005, 5.66, 2.001], [-4.002, 5.66, 2.001], [0.0, 0.0, 2.001], [0.0, 5.66, 2.001], [-8.005, 4.245, 4.002], [-4.002, 4.245, 4.002], [-8.005, 9.905, 4.002], [0.0, 4.245, 4.002], [-6.004, 8.49, 4.002], [-6.004, 2.83, 4.002], [2.001, 2.83, 4.002], [-2.001, 2.83, 4.002], [-6.004, 7.075, 6.004], [-2.001, 7.075, 6.004], [-10.006, 7.075, 6.004], [-2.001, 1.415, 6.004], [-8.005, 5.66, 6.004], [-4.002, 5.66, 6.004], [0.0, 0.0, 6.004], [0.0, 5.66, 6.004], [-8.015, 4.245, 7.968], [-0.012, 4.275, 7.99], [-3.984, 4.243, 8.019], [-8.001, 9.865, 8.039], [-1.981, 2.886, 7.933], [-5.98, 8.478, 8.005], [-10.042, 8.499, 8.04], [-2.002, 8.477, 8.052], [-0.09, 5.898, 9.793], [3.956, 5.822, 9.83], [-8.095, 5.802, 9.838], [-2.031, 1.496, 9.976], [-5.956, 6.942, 9.955], [-3.852, 5.632, 10.075], [-10.096, 7.168, 10.105], [-2.031, 7.237, 10.154], [-8.334, 4.444, 11.77], [-3.45, 3.976, 12.02], [-5.725, 8.18, 11.997], [0.369, 4.748, 12.015], [2.949, 5.743, 12.089], [-7.962, 9.005, 12.57], [0.9, 2.208, 12.854], [-4.473, 6.277, 12.875], [-6.072, 3.59, 12.886], [-0.887, 1.274, 14.163], [-1.147, 3.796, 14.089], [-7.008, 10.927, 14.251], [0.857, 6.176, 14.213], [-6.134, 7.972, 14.386], [-3.768, 8.127, 14.224], [-8.242, 4.881, 14.373], [-5.919, 5.375, 14.492], [1.187, 3.749, 14.722], [-1.902, 6.531, 14.451], [-8.927, 7.901, 14.833], [-3.952, 3.736, 14.698], [2.819, 5.027, 15.908], [-4.249, 6.385, 15.905], [-6.314, 3.288, 15.958], [0.644, 1.759, 15.989], [-9.475, 5.898, 16.223], [-0.411, 7.38, 16.111], [-7.361, 9.059, 16.286], [-2.364, 4.748, 16.175], [-2.052, 2.209, 16.221], [-4.942, 9.095, 16.726], [0.1, 4.738, 16.635], [-6.951, 6.169, 16.534], [-7.411, 11.088, 17.946], [-2.284, 6.74, 17.765], [-9.497, 8.478, 17.743], [-4.468, 4.224, 17.823], [0.017, 2.402, 18.193], [-6.902, 4.025, 18.189], [2.143, 5.35, 18.206], [-4.912, 6.745, 18.193], [-1.796, 3.933, 18.471], [-8.719, 5.62, 18.552], [0.402, 7.012, 18.412], [-6.835, 8.202, 18.533], [-3.369, 3.175, 20.068], [-6.402, 10.248, 19.963], [-1.309, 5.992, 19.872], [-8.32, 7.368, 20.204], [-10.651, 7.245, 20.049], [-5.708, 2.826, 19.987], [-8.754, 9.82, 20.11], [-3.657, 5.751, 20.072], [-1.393, 1.488, 20.102], [-4.427, 8.589, 19.852], [0.569, 4.384, 19.848], [-6.401, 5.743, 20.119], [-1.643, 4.135, 21.48], [-8.771, 5.313, 21.504], [0.248, 6.776, 21.491], [-6.633, 8.394, 21.544], [0.169, 2.56, 21.925], [-6.811, 3.881, 21.905], [2.094, 5.278, 21.921], [-4.826, 6.784, 21.923], [-4.294, 3.92, 22.212], [-7.439, 11.204, 22.145], [-2.38, 6.944, 22.312], [-9.295, 8.181, 22.409], [-1.92, 1.966, 23.39], [-4.714, 8.909, 23.426], [0.219, 4.654, 23.44], [-6.826, 6.098, 23.219], [-2.357, 4.552, 23.762], [-9.428, 5.988, 23.746], [-0.322, 7.47, 23.779], [-7.286, 9.036, 23.768], [-4.24, 5.995, 24.175], [0.695, 1.811, 24.208], [-6.076, 3.443, 24.239], [2.87, 4.869, 24.21]]}, "structure_relaxed_in_r2scan": {"lattice_angstrom": [[4.002, 5.66, 0.0], [-12.007, 5.66, 0.0], [0.52, 2.03, 43.91]], "species": ["Pd", "Pd", "Pd", "Pd", "Si", "Pd", "Pd", "Pd", "Si", "Si", "Pd", "Si", "Pd", "Pd", "Pd", "Pd", "Si", "Si", "Si", "Si", "Pd", "Pd", "Pd", "Pd", "Pd", "Pd", "Be", "Be", "Be", "Te", "Te", "Be", "Te", "Te", "Te", "Te", "Be", "Te", "Be", "Be", "Te", "Be", "Te", "Te", "Be", "Te", "Be", "Be", "Te", "Be", "Be", "Be", "Be", "Be", "Te", "Te", "Te", "Te", "Te", "Te", "Te", "Te", "Be", "Be", "Be", "Be", "Te", "Te", "Te", "Te", "Be", "Be", "Be", "Be", "Te", "Te", "Te", "Te", "Be", "Be", "Be", "Be", "Te", "Te", "Te", "Te", "Be", "Be", "Be", "Be", "Te", "Te", "Te", "Te", "Be", "Be", "Be", "Be", "Te", "Te", "Te", "Te", "Be", "Be", "Be", "Be", "Te", "Te", "Te", "Te", "Be", "Be", "Be", "Be", "Te", "Te", "Te", "Te", "Be", "Be", "Be", "Be", "Be", "Be", "Be", "Te", "Te", "Be", "Te", "Te", "Te", "Te", "Be", "Te", "Pd", "Te", "Pd", "Pd", "Pd", "Si", "Pd", "Pd", "Pd", "Pd", "Si", "Pd", "Si", "Si", "Pd", "Pd", "Pd", "Pd", "Pd", "Pd", "Pd", "Si", "Si", "Si", "Si", "Pd", "Pd", "Pd", "Pd", "Pd", "Pd", "Pd", "Pd", "Si", "Si", "Si", "Si", "Pd", "Pd", "Pd", "Pd", "Si", "Si", "Si", "Si", "Pd", "Pd", "Pd", "Pd", "Pd", "Pd", "Pd", "Pd", "Pd", "Pd", "Pd", "Pd", "Si", "Si", "Si", "Si", "Pd", "Pd", "Pd", "Pd", "Pd", "Pd", "Pd", "Pd", "Si", "Si", "Si", "Si", "Pd", "Pd", "Pd", "Pd"], "cartesian_positions_angstrom": [[-6.736, 5.659, -18.447], [-2.448, 4.518, -18.367], [-1.694, 1.64, -18.287], [-4.642, 8.734, -18.369], [-4.443, 6.177, -18.313], [-9.482, 5.915, -18.476], [-7.406, 8.685, -18.176], [0.27, 4.252, -18.231], [0.651, 1.808, -18.268], [-6.311, 3.225, -18.069], [-0.44, 7.283, -17.96], [2.574, 4.737, -18.005], [-2.861, 6.866, -16.652], [-4.713, 4.381, -16.647], [-9.76, 8.272, -16.604], [-7.732, 11.327, -16.623], [-8.004, 6.642, -16.608], [-2.894, 2.8, -16.5], [-0.976, 5.249, -16.448], [-5.858, 9.744, -16.464], [-5.681, 7.194, -16.341], [1.297, 5.844, -16.091], [-0.592, 2.798, -15.934], [-7.621, 4.41, -16.033], [-7.499, 9.037, -15.014], [-2.59, 4.579, -14.781], [-4.192, 6.179, -14.791], [-0.167, 5.71, -14.138], [-7.92, 11.218, -14.192], [-1.973, 7.375, -14.065], [-10.031, 7.185, -14.066], [-8.119, 5.569, -14.07], [-1.832, 1.384, -13.88], [-6.144, 6.99, -13.676], [-3.979, 4.262, -12.129], [-0.016, 4.319, -12.051], [-10.032, 8.563, -12.019], [-8.0, 9.916, -12.025], [-2.03, 8.591, -11.935], [-2.02, 2.914, -11.882], [-8.07, 4.248, -11.977], [-6.02, 8.523, -11.831], [-10.018, 7.111, -10.032], [-2.002, 7.098, -10.015], [-3.982, 5.658, -10.065], [-1.995, 1.422, -9.978], [-0.005, 5.69, -10.014], [-8.003, 11.354, -10.005], [-6.004, 7.046, -9.931], [-8.032, 5.672, -9.995], [-2.005, 8.498, -8.001], [-10.012, 8.5, -8.007], [-2.002, 2.842, -7.985], [-6.004, 8.491, -7.973], [-3.999, 4.251, -8.032], [-0.003, 4.26, -8.016], [-8.003, 9.912, -8.018], [-8.016, 4.25, -8.0], [-6.004, 7.075, -6.004], [-2.001, 7.075, -6.004], [-10.006, 7.075, -6.004], [-2.001, 1.415, -6.004], [-8.005, 5.66, -6.004], [-4.002, 5.66, -6.004], [0.0, 0.0, -6.004], [0.0, 5.66, -6.004], [-8.005, 4.245, -4.002], [-4.002, 4.245, -4.002], [-8.005, 9.905, -4.002], [0.0, 4.245, -4.002], [-6.004, 8.49, -4.002], [-6.004, 2.83, -4.002], [2.001, 2.83, -4.002], [-2.001, 2.83, -4.002], [-6.004, 7.075, -2.001], [-2.001, 7.075, -2.001], [-10.006, 7.075, -2.001], [-2.001, 1.415, -2.001], [-8.005, 5.66, -2.001], [-4.002, 5.66, -2.001], [0.0, 0.0, -2.001], [0.0, 5.66, -2.001], [-8.005, 4.245, 0.0], [-4.002, 4.245, 0.0], [-8.005, 9.905, 0.0], [0.0, 4.245, 0.0], [-6.004, 8.49, 0.0], [-6.004, 2.83, 0.0], [2.001, 2.83, 0.0], [-2.001, 2.83, 0.0], [-6.004, 7.075, 2.001], [-2.001, 7.075, 2.001], [-10.006, 7.075, 2.001], [-2.001, 1.415, 2.001], [-8.005, 5.66, 2.001], [-4.002, 5.66, 2.001], [0.0, 0.0, 2.001], [0.0, 5.66, 2.001], [-8.005, 4.245, 4.002], [-4.002, 4.245, 4.002], [-8.005, 9.905, 4.002], [0.0, 4.245, 4.002], [-6.004, 8.49, 4.002], [-6.004, 2.83, 4.002], [2.001, 2.83, 4.002], [-2.001, 2.83, 4.002], [-6.004, 7.075, 6.004], [-2.001, 7.075, 6.004], [-10.006, 7.075, 6.004], [-2.001, 1.415, 6.004], [-8.005, 5.66, 6.004], [-4.002, 5.66, 6.004], [0.0, 0.0, 6.004], [0.0, 5.66, 6.004], [-8.005, 4.248, 7.961], [0.001, 4.286, 7.994], [-3.961, 4.253, 8.027], [-7.995, 9.864, 8.038], [-1.965, 2.878, 7.933], [-5.971, 8.48, 8.001], [-10.032, 8.503, 8.019], [-1.985, 8.506, 8.033], [-0.058, 5.899, 9.81], [3.988, 5.811, 9.836], [-8.074, 5.786, 9.834], [-1.999, 1.497, 9.977], [-5.941, 6.948, 9.955], [-3.811, 5.666, 10.056], [-10.074, 7.155, 10.052], [-1.997, 7.263, 10.115], [-8.366, 4.44, 11.773], [-3.368, 4.029, 12.012], [-5.754, 8.174, 12.012], [0.385, 4.765, 12.021], [2.933, 5.741, 12.137], [-8.015, 8.983, 12.564], [0.924, 2.205, 12.889], [-4.478, 6.276, 12.864], [-6.109, 3.51, 12.868], [-0.875, 1.279, 14.177], [-1.182, 3.829, 14.024], [-7.007, 10.842, 14.28], [0.852, 6.19, 14.225], [-6.151, 7.912, 14.378], [-3.79, 8.126, 14.304], [-8.238, 4.902, 14.366], [-5.928, 5.314, 14.452], [1.165, 3.708, 14.71], [-1.911, 6.517, 14.488], [-8.902, 7.867, 14.884], [-3.93, 3.627, 14.638], [2.801, 5.0, 15.89], [-4.264, 6.275, 15.862], [-6.242, 3.267, 15.962], [0.679, 1.715, 16.008], [-9.454, 5.837, 16.223], [-0.385, 7.326, 16.117], [-7.315, 9.064, 16.252], [-2.404, 4.686, 16.177], [-2.018, 2.194, 16.249], [-4.872, 8.995, 16.694], [0.063, 4.698, 16.581], [-6.911, 6.056, 16.571], [-7.443, 11.023, 17.923], [-2.344, 6.72, 17.76], [-9.573, 8.572, 17.845], [-4.518, 4.29, 17.895], [-0.009, 2.401, 18.192], [-6.928, 3.996, 18.193], [2.122, 5.388, 18.196], [-4.921, 6.74, 18.183], [-1.832, 3.943, 18.472], [-8.76, 5.573, 18.539], [0.344, 7.001, 18.412], [-6.839, 8.214, 18.488], [-3.402, 3.174, 20.072], [-6.396, 10.214, 19.997], [-1.355, 6.006, 19.878], [-8.408, 7.437, 20.099], [-10.727, 7.153, 20.064], [-5.734, 2.852, 20.006], [-8.761, 9.906, 20.152], [-3.693, 5.731, 20.108], [-1.447, 1.518, 20.075], [-4.459, 8.582, 19.899], [0.564, 4.364, 19.759], [-6.425, 5.782, 20.083], [-1.637, 4.119, 21.447], [-8.758, 5.41, 21.491], [0.252, 6.734, 21.487], [-6.716, 8.322, 21.534], [0.08, 2.444, 21.933], [-6.814, 3.924, 21.904], [2.141, 5.359, 21.962], [-4.862, 6.791, 21.922], [-4.244, 3.808, 22.298], [-7.377, 11.099, 22.238], [-2.378, 6.937, 22.265], [-9.372, 8.197, 22.386], [-1.999, 2.027, 23.487], [-4.756, 8.908, 23.384], [0.288, 4.525, 23.362], [-6.773, 6.006, 23.256], [-2.303, 4.644, 23.717], [-9.407, 6.024, 23.749], [-0.393, 7.386, 23.771], [-7.339, 9.004, 23.76], [-4.208, 6.026, 24.174], [0.649, 1.791, 24.223], [-6.118, 3.399, 24.243], [2.845, 4.921, 24.26]]}}], "notes_on_the_results": {"notes": ["the search could add or remove atoms at the chemical potentials given, as if from a reservoir, and the interface energy includes what that gained; had the two crystals been their only source, with pure elements left over, the same cells would give 1.60 J/m², or less if those elements reacted in turn"]}, "run_times": ["structure search with the learned potential PET-MAD, 3 runs (192 to 251 atoms): 826 to 1,241 s each on 16 vCPUs (AMD EPYC, Intel Xeon).", "r²SCAN relaxation in our DFT code (251 atoms): 271 s on 60 vCPUs (Intel Xeon).", "r²SCAN single point in our DFT code (251 atoms): 1,020 s on 60 vCPUs (Intel Xeon).", "r²SCAN relaxation in our DFT code, 2 runs (192 to 211 atoms): 242 to 531 s each on 16 vCPUs (AMD EPYC).", "r²SCAN single point in our DFT code (192 atoms): 299 s on 16 vCPUs (AMD EPYC).", "r²SCAN single point in our DFT code (211 atoms): 159 s on 60 vCPUs (AMD EPYC)."]}